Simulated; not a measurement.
{"formula": "WOCl4", "space_group": "I4", "property": "relaxed structure and ground state", "method": {"name": "r²SCAN+rVV10", "program": "dft", "spin_orbit_shift_from": {"band gap": "r²SCAN+rVV10+SOC", "formation energy": "r²SCAN+rVV10+SOC"}, "in_general": "The crystal is relaxed with density functional theory in a plane-wave PAW code, using r²SCAN+rVV10, with spin. That is r²SCAN, a meta-GGA functional, with the nonlocal rVV10 term for dispersion forces. DFT starts from a learned potential's guess (PET-MAD or PET-OMat) where that lies near the starting structure, and from the starting structure too where the guess goes far. A few collinear magnetic orders are tried wherever a moment survives, and the relaxation keeps the starting symmetry unless such an order lowers it. All this is at 0 K, for perfectly ordered crystals, without zero-point energy, spin–orbit coupling or a Hubbard U."}, "structure": {"cell": {"a": 8.429, "c": 3.901}, "sites": [["W", "2a", 0, 0, 0], ["O", "2a", 0, 0, 0.4438], ["Cl", "8c", 0.0705, 0.7396, 0.9256]], "relaxed_in": "r²SCAN+rVV10", "starting_structure": "a measured one from the Crystallography Open Database", "before_relaxation": {"space_group": "I4", "cell": {"a": 8.48, "c": 3.995}, "sites": [["W", "2a", 0, 0, 0], ["O", "2a", 0, 0, 0.455], ["Cl", "8c", 0.0669, 0.7416, 0.9211]]}}, "values": {"volume_Å3_per_atom": 23.09, "density_g_per_cm3": 4.09, "formation_energy_eV_per_atom": -1.439, "cohesive_energy_eV_per_atom": 4.19, "band_gap_eV": 2.12, "least_direct_gap_eV": 2.25, "formation_energy_with_spin_orbit_eV_per_atom": -1.43, "band_gap_with_spin_orbit_eV": 2.07, "magnetic_order": "none"}, "measured": ["Measured at an unlisted temperature: a = 8.480 Å and c = 3.995 Å (Hess and Hartung, Zeitschrift für anorganische und allgemeine Chemie 344, 157, 1966; COD 1537407). The relaxed volume is 3.5% smaller. In the measured cell, the relaxed fractional coordinates put every atom within 0.05 Å of its measured place."], "notes_on_the_results": {"notes": ["Relaxed WOCl₄: space group I4, 6 atoms in the primitive cell, 23.09 Å³ per atom, 4.09 g/cm³", "Neighbours: W has 2 O at 1.73 and 2.17 Å and 4 Cl at 2.29 Å [WO₂Cl₄ octahedron, uneven bonds, angles 83 to 97°]. O has 2 W at 1.73 and 2.17 Å (180° apart). Cl has 1 W at 2.29 Å. The shortest W–W distance is 3.90 Å.", "The strongest bonds, judged by their lengths, form chains, and the shortest contact between those is Cl–Cl at 3.56 Å.", "Formation energy: −1.439 eV per atom, from bcc W (space group Im-3m), O₂ molecules and Cl₂ molecules.", "Cohesive energy: 4.19 eV per atom, from free atoms. The elements' own are W 8.40, O 2.85, Cl 1.31. The calculated values leave out spin–orbit coupling, which lowers the cohesive energy of this crystal by 0.10 eV per atom, to 4.09. That estimate combines the change in its formation energy with those in the elements' own cohesive energies.", "Magnetism: no moments survive from a start with parallel spins.", "Band gap (r²SCAN+rVV10): 2.12 eV, indirect, from a point near k = (0.02, 0.71, 0) to Γ. The least direct gap is 2.25 eV, at Γ. Here k is in the reciprocal axes of the conventional cell.", "Band gap in r²SCAN+rVV10, with spin–orbit coupling: 2.07 eV, against 2.12 eV without it. With it the least direct gap is 2.17 eV.", "In r²SCAN+rVV10 the coupling raises the formation energy by 0.009 eV per atom, to −1.430."]}, "run_times": {"this_calculation": ["r²SCAN+rVV10 single point, 2 runs (6 atoms): 6 s (45 k-points) and 12 s (81 k-points, spin-polarised) on 4 vCPUs (AMD EPYC).", "r²SCAN+rVV10 relaxation (6 atoms, 81 k-points, 8 steps): 7 s on 4 vCPUs (AMD EPYC).", "r²SCAN+rVV10 relaxation (6 atoms, 320 k-points, 2 steps): 4 s on 16 vCPUs (AMD EPYC).", "r²SCAN+rVV10 single point with band energies, 3 runs (6 atoms, 81 k-points): from 4 s (bands at 10 k-points) to 15 s (bands at 80 k-points) on 4 vCPUs (AMD EPYC), summing to 28 s.", "r²SCAN+rVV10+SOC single point with band energies (6 atoms, 45 k-points, bands at 10 k-points): 12 s on 4 vCPUs (AMD EPYC).", "Together these used 5.4 vCPU-minutes."]}}